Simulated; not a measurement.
{"formula": "AgBr", "space_group": "Fm-3m", "property": "Seebeck coefficient against doping and temperature", "of": {"carriers": "holes"}, "method": {"name": "Boltzmann equation at a constant relaxation time, on HSE06's bands with spin–orbit coupling, as our own script fitted them to its levels and r²SCAN's", "program": "Our DFT code and BoltzTraP2 26.3.1", "known_error": "In our only tests with gaps over 1 eV in r²SCAN, on three oxides and TiCoSb, whose gaps reach 2.2 eV, it fell short of all 14 measured coefficients, typically by a third."}, "notes": ["BoltzTraP2 interpolated the bands from 185 k-points that symmetry leaves distinct, and misses further points near the edges by about 1 meV.", "Each mass is that of one parabolic band with as many holes and the same conductivity or Seebeck coefficient.", "While one sign of carrier conducts, the coefficient depends on how the relaxation time changes with energy, and not on its length. The second set of values has scattering in proportion to the density of states, which in doped crystals missed measurements by more, nearly always falling short, and sometimes had the wrong sign.", "Doping only moves the Fermi level in the static crystal's bands, which is crude at 10²¹ per cm³. Phonon drag and polarons are left out, and whether the crystal can be so doped or so heated isn't calculated.", "The remaining notes are on the crystal's structure and ground state.", "r²SCAN puts Cu's and Ag's filled d levels too high, so such a compound's gap is typically 1 to 2 eV too narrow, and can close."], "caution": "Some of these results are doubtful; see the notes after them.", "values": {"net_doping_per_cm3": [1e+18, 1e+19, 1e+20, 1e+21], "seebeck_coefficient_microvolt_per_K": {"300 K": [587, 391, 218, 121], "600 K": [748, 550, 358, 190], "900 K": [814, 616, 419, 231]}, "seebeck_coefficient_with_scattering_by_density_of_states_microvolt_per_K": {"300 K": [488, 292, 116, 45], "600 K": [622, 424, 236, 112], "900 K": [716, 518, 325, 169]}, "conductivity_over_relaxation_time_1e18_per_ohm_m_s": {"300 K": [0.043, 0.43, 4.1, 38], "600 K": [0.039, 0.39, 3.9, 38], "900 K": [0.038, 0.38, 3.8, 37]}, "fermi_level_below_the_valence_band_top_eV": {"300 K": [-0.1, -0.04, 0.03, 0.14], "600 K": [-0.29, -0.17, -0.04, 0.11], "900 K": [-0.5, -0.32, -0.14, 0.06]}, "conductivity_mass_in_electron_masses": {"300 K": [0.66, 0.66, 0.69, 0.75], "600 K": [0.72, 0.73, 0.73, 0.75], "900 K": [0.75, 0.75, 0.75, 0.76]}, "seebeck_mass_in_electron_masses": {"300 K": [2.1, 2.1, 2.4, 4.5], "600 K": [3.6, 3.6, 3.7, 4.4], "900 K": [4.0, 4.0, 4.0, 4.2]}, "highest_power_factor_over_relaxation_time_1e10_W_per_m_K2_s": {"300 K": 55, "600 K": 140, "900 K": 200}, "doping_at_that_power_factor_per_cm3": {"300 K": 1e+21, "600 K": 1e+21, "900 K": 1e+21}, "seebeck_coefficient_at_that_power_factor_microvolt_per_K": {"300 K": 121, "600 K": 190, "900 K": 231}, "gap_of_these_bands_eV": 1.92}, "structure": {"cell": {"a": 5.786}, "sites": [["Ag", "4a", 0, 0, 0], ["Br", "4b", 0.5, 0.5, 0.5]], "relaxed_in": "r²SCAN", "starting_structure": "a measured one from the Crystallography Open Database"}, "ground_state": {"method": "r²SCAN", "program": "our DFT code", "energy_above_hull_meV_per_atom": 0, "magnetic_order": "none"}, "repeats": [{"of": "Boltzmann transport at a constant relaxation time", "report": ["VASP repeated HSE06, without spin–orbit coupling and on a coarser k-mesh, at 43 of the fit's k-points, chiefly those near the carriers' band edges. Its levels near the edges there differ from our DFT code's by up to 8 meV, and the fit was made again with those differences added. What the finer mesh and the coupling do to the bands is still our DFT code's, and is unchecked. The interpolation, the sums and what is assumed of the scattering are the same for both codes.", "The bands then have a gap of 1.91 eV.", "At the same dopings, the Seebeck coefficients in μV/K are 587, 392, 219 and 121 at 300 K; 748, 551, 358 and 190 at 600 K; 814, 616, 419 and 231 at 900 K.", "The doped conductivities over the relaxation time, in 10¹⁸/(Ω m s), are 0.043, 0.42, 4.1 and 38 at 300 K; 0.039, 0.39, 3.9 and 38 at 600 K; 0.038, 0.38, 3.8 and 37 at 900 K."], "run_times": {"this_calculation": ["Our DFT code, HSE06 single point with band energies, 8 runs (2 atoms, 4×4×4 k-mesh): from 3 s (bands at 6 k-points) to 5 s (bands at 5 k-points) on 16 vCPUs, summing to 35 s.", "BoltzTraP2, band interpolation and Boltzmann transport (2 atoms, 3 bands, 185 irreducible k-points): 5 s on 4 vCPUs (AMD EPYC).", "BoltzTraP2, band interpolation and search for valleys (2 atoms, 3 bands, 185 irreducible k-points): 4 s on 4 vCPUs (AMD EPYC)."]}}], "notes_on_the_results": {"notes": ["The bands are r²SCAN's, corrected by a fit to HSE06's own levels at 58 k-points. Near the edges the fit misses a point that is left out of it by about 2 meV, on average.", "The bands have a gap of 1.92 eV, against a gap of 1.21 eV in r²SCAN with spin–orbit coupling.", "Within 0.3 eV of their top, the valence bands have maxima at L (4 valleys) and at L (4 valleys, 0.19 eV lower). Valleys with a barrier of under 15 meV between them count as one.", "The highest power factor is sought among the dopings of 10¹⁷ to 10²¹ per cm³ that give the coefficient the carriers' own sign, and leave the Fermi level within 0.5 eV of the gap. At 300, 600 and 900 K it is still rising at one of those limits."]}, "run_times": {"this_property": ["Our DFT code, r²SCAN+SOC single point with band energies, 4 runs (2 atoms, 6×6×6 k-mesh): from 4 s (bands at 10 k-points) to 9 s (bands at 114 k-points) on 4 vCPUs (Intel Xeon), summing to 27 s.", "Our DFT code, HSE06+SOC single point with band energies, 2 runs (2 atoms, 5×5×5 k-mesh, light settings): 10 s (bands at 20 k-points) and 14 s (bands at 28 k-points) on 16 vCPUs (AMD EPYC).", "BoltzTraP2, band interpolation and Boltzmann transport (2 atoms, 3 bands, 185 irreducible k-points): 5 s on 4 vCPUs (AMD EPYC).", "BoltzTraP2, band interpolation and search for valleys (2 atoms, 3 bands, 185 irreducible k-points): 4 s on 4 vCPUs (AMD EPYC)."]}}